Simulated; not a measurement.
{"formula": "Tl2O", "space_group": "R-3m", "property": "orbital make-up of the electronic states", "method": {"name": "r²SCAN+rVV10, with Löwdin's projections of the states", "program": "our DFT code", "known_error": "In our tests on 61 crystals, our DFT code and VASP agreed within 0.05 eV on a centre and 1 point on a share nine times in ten, but another choice of orbitals often changes a share by 10 to 60% of itself, and typically moves a centre by 0.1 eV, or by 0.3 for an early metal's d and 0.7 for a metal's p."}, "notes": ["Our DFT code projects the states on free atoms' orbitals, made orthogonal by Löwdin's method, and our own script averages over energy, so counts and shares are approximate.", "A shell's centre is the mean energy of the middle 80% of its filled states, over all its element's atoms, and its marks are the means around their 10% and 90% points. Its count includes its share of the bonds, so a formally empty shell has one too.", "What a shell has below the lowest energy that is counted, as in the 2s bands of N, O and F, is left out, so its count can be short.", "Energies are from the valence-band top, and states are counted down to −12 eV, or −17 for Tl 6s. A shell may have gaps between its marks, so its centre is a mean and needn't be a level. Weight in a distant band can pull a mark far out, and the centre too.", "The shares of the highest filled and the lowest empty state are means over any states that are degenerate with them. Those within 0.3 eV can differ, since a flatter band nearby can outweigh that state.", "The rest of the states lies in shells that aren't named, such as most elements' outer s, or in no orbital, as between the atoms.", "These states are calculated without spin–orbit coupling, which would split Tl 6p.", "The remaining notes are on the crystal's structure and ground state.", "With spin–orbit coupling a gap in r²SCAN+rVV10 is usually too narrow, so it needn't be nearer the real one than the gap without."], "caution": "The crystal's structure or ground state is in some doubt; see the notes after the results.", "structure": {"cell": {"a": 3.502, "c": 38.315}, "sites": [["Tl", "6c", 0, 0, 0.1225], ["Tl", "6c", 0, 0, 0.2897], ["O", "6c", 0, 0, 0.4165]], "relaxed_in": "r²SCAN+rVV10", "starting_structure": "a measured one from the Crystallography Open Database"}, "values": {"filled_shells": {"Tl 6s": {"electrons_per_atom": 1.6, "centre_eV": -4.1, "lower_mark_eV": -6.3, "upper_mark_eV": -0.6}, "Tl 6p": {"electrons_per_atom": 0.9, "centre_eV": -3.11, "lower_mark_eV": -6.7, "upper_mark_eV": -0.7}, "O 2p": {"electrons_per_atom": 4.9, "centre_eV": -2.33, "lower_mark_eV": -5.7, "upper_mark_eV": -0.6}}, "shares_within_0.3_eV_of_the_valence_band_top_percent": {"O 2p": 49, "Tl 6s": 33, "Tl 6p": 16, "the rest": 2}, "shares_within_0.3_eV_of_the_conduction_band_bottom_percent": {"Tl 6p": 75, "Tl 6s": 8, "O 2p": 6, "the rest": 11}, "shares_of_the_highest_filled_state_percent": {"Tl 6s": 41, "O 2p": 39, "Tl 6p": 19, "the rest": 1}, "shares_of_the_lowest_empty_state_percent": {"Tl 6p": 84, "Tl 6s": 3, "O 2p": 1, "the rest": 12}}, "ground_state": {"method": "r²SCAN+rVV10", "program": "our DFT code", "energy_above_hull_meV_per_atom": 0, "magnetic_order": "none"}, "notes_on_the_results": {"notes": ["The remaining notes are on the crystal's structure and ground state.", "At its size, the gap in r²SCAN+rVV10 is typically 20 to 40% too narrow, by our tests, and can be under half the real one."]}, "run_times": {"this_property": ["Our DFT code, r²SCAN+rVV10 single point with density of states (6 atoms, 10×10×10 k-mesh, 18×18×18 k-mesh for the density of states): 18 s on 16 vCPUs (AMD EPYC)."]}}